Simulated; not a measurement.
{"formula": "BaAgTe2", "space_group": "P4/nmm", "property": "electric field gradients and quadrupole couplings", "method": {"name": "r²SCAN+rVV10", "program": "dft", "known_error": "In our tests on 74 crystals, 83 quadrupole couplings of various elements lay typically 10% from the measured ones, and within 25% four times in five, though small ones can be far off."}, "notes": ["The gradients are for atoms at rest. Vzz is the tensor's principal value of largest size. A coupling is the size of eQVzz/h, for the isotope's tabulated quadrupole moment Q (Stone, IAEA, INDC(NDS)-0833, 2021). A site's number counts its element's sites in the structure's order.", "Spin–orbit coupling is left out, which can move the gradients at and beside Te. In our tests it moved some heavy elements' by next to nothing, and Bi's in Bi₂Se₃ by over half."], "caution": "Some of these results are doubtful; see the notes after them.", "structure": {"origin_choice": 2, "cell": {"a": 4.706, "c": 11.246}, "sites": [["Ag", "2a", 0.75, 0.25, 0], ["Ba", "2c", 0.25, 0.25, 0.2726], ["Te", "2b", 0.75, 0.25, 0.5], ["Te", "2c", 0.25, 0.25, 0.8481]], "relaxed_in": "r²SCAN+rVV10", "starting_structure": "a calculated one from the Alexandria database"}, "values": {"sites": {"Ag": {"Vzz_1e21_V_per_m2": 0.22, "asymmetry": 0.0}, "Ba": {"Vzz_1e21_V_per_m2": -0.75, "asymmetry": 0.0, "Vzz_axis": "along c", "isotope": "137Ba", "quadrupole_coupling_size_MHz": 4.29, "highest_NQR_line_MHz": 2.15}, "Te1": {"Vzz_1e21_V_per_m2": -35.7, "asymmetry": 0.0}, "Te2": {"Vzz_1e21_V_per_m2": 1.32, "asymmetry": 0.0}}}, "ground_state": {"method": "r²SCAN+rVV10", "program": "dft", "energy_above_hull_meV_per_atom": 37, "magnetic_order": "none"}, "notes_on_the_results": {"notes": ["At Ag, Te1 and Te2, a coarser mesh of k-points may change the gradient by up to a quarter, or by 0.04 × 10²¹ V/m² where it is small."]}, "run_times": {"this_property": ["r²SCAN+rVV10 single point with electric field gradients, 2 runs (8 atoms): 10 s (1,620 k-points) and 11 s (768 k-points) on 16 vCPUs (AMD EPYC)."]}}